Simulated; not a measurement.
{"formula": "C8H12S2", "space_group": "Cmce", "property": "band gap", "method": {"name": "HSE06, without phonons or spin–orbit coupling, but for the values that name the coupling", "program": "dft", "known_error": "In our tests on crystals of molecules or rare-gas atoms, HSE06's gap was 2 to 4.6 eV narrower than our G₀W₀'s and 3.8 narrower than one measured band gap, though 0.3 above one edge of absorption."}, "structure": {"cell": {"a": 13.406, "b": 7.301, "c": 8.111}, "sites": [["C", "16g", 0.0499, 0.2437, 0.0525], ["C", "16g", 0.117, 0.114, 0.1398], ["H", "16g", 0.0769, 0.0107, 0.211], ["H", "16g", 0.0882, 0.1514, 0.4818], ["H", "16g", 0.1663, 0.1889, 0.2238], ["S", "8d", 0.2036, 0, 0]], "relaxed_in": "r²SCAN+rVV10", "starting_structure": "a measured one from the Crystallography Open Database"}, "values": {"band_gap_eV": 4.28, "gap_type": "direct", "valence_top_at": "Γ", "conduction_bottom_at": "Γ", "least_direct_gap_eV": 4.28, "band_gap_with_spin_orbit_eV": 4.28}, "ground_state": {"method": "r²SCAN+rVV10", "program": "dft", "energy_above_hull_meV_per_atom": 143, "band_gap_eV": 3.35, "magnetic_order": "none"}, "notes_on_the_results": {"notes": ["Spin–orbit coupling doesn't change the gap in r²SCAN on this structure, and so is taken not to change HSE06's.", "The remaining notes are on the crystal's structure and ground state.", "Its volume ends 8% smaller than in the measured structure from which it began. The calculation leaves out thermal and zero-point expansion."]}, "run_times": {"this_property": ["HSE06 single point with band energies (44 atoms, 3×3×3 k-mesh, bands at 5 k-points): 16 s on 16 vCPUs (AMD EPYC).", "r²SCAN single point (44 atoms, 36 k-points): 10 s on 4 vCPUs (Intel Xeon).", "r²SCAN single point (44 atoms, 90 k-points): 7 s on 16 vCPUs (AMD EPYC).", "r²SCAN single point with band energies, 2 runs (44 atoms, 36 k-points): 6 s (bands at 4 k-points) and 10 s (bands at 51 k-points) on 16 vCPUs (AMD EPYC).", "r²SCAN+SOC single point with band energies (44 atoms, 36 k-points, with a search for the band edges over many further k-points): 14 s on 16 vCPUs (AMD EPYC).", "Together these used 15 vCPU-minutes.", "Of these, the runs added for a study of the band edges with spin–orbit coupling (methods run: r²SCAN, r²SCAN+SOC) used 11 vCPU-minutes.", "A calculation may also rest on runs that weren't added for it."]}}